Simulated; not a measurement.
{"title": "A matched pair for the selective deposition of Al₂O₃: AlCl₃, with SiMe₃(NMe₂) as the inhibitor, on Ru(0001) and on SiO₂", "precursor": "AlCl₃ [aluminium trichloride]", "inhibitor": "SiMe₃(NMe₂) [(dimethylamino)trimethylsilane]", "co-reactant": "H₂O [water]", "series": ["Selective deposition: AlCl₃ [aluminium trichloride], after SiMe₃(NMe₂) [(dimethylamino)trimethylsilane], on two surfaces. The first is each member in turn, and the second is amorphous SiO₂ with 4.1 OH per nm²", "Selective deposition: each precursor, after SiMe₃(NMe₂) [(dimethylamino)trimethylsilane], on two surfaces. The first is bare Ru(0001), and the second is amorphous SiO₂ with 4.1 OH per nm²"], "method": "Plane-wave PAW DFT, on periodic slabs. Learned potentials quenched any glass and proposed the poses and paths, and r²SCAN+rVV10 refined the lowest, so it gives the structures, bond lengths and charges. The other functionals' energies are single points on those structures, with hybrids only where the slab has a gap. A lower pose or path may exist, and only a few sorts of first reaction were searched. On a layer those were up to three sorts at what is left of the surface, and one attack on the inhibitor.", "known_errors": "Such calculations failed our test of whether they predict a measured selectivity. A kinetic rule, which we fixed beforehand, turned their energies into a call of growth on one surface, on the other, or with no selectivity. It was right for 22 of 50 published cases (44%), where always saying “no selectivity” is right for 25. Of the 25 selective cases it got 6 and had 3 backwards, and it called 9 of the other 25 selective. Where all the functionals agreed it was right for 19 of 38. On 24 further cases it got 11, as does that same guess. This tests the slabs, the energies and that rule together, and says nothing of any one energy's accuracy. The simpler comparisons of rates that are given here weren't tested themselves, and neither they nor the methods' agreement should be read as a forecast of whether or where a film grows. Each surface is one small, ideal patch, which is taken to stay as it is. A rate is that of the most reactive site that was found, however scarce, so a face with few such sites can seem as reactive as one with many. Steps, grain boundaries, dirt, later reactions, the precursor's decomposition in the gas and the growth of nuclei are left out, so a ratio of first steps' rates isn't a film's selectivity. This method's transition states missed our check against measurements: r²SCAN+rVV10 put 18 of 19, mostly of small molecules on silicon and metals, lower against the gas than experiments do, and was off by 0.38 eV on average (76% of their mean size, or 3.7 decades in a rate at 250 °C), and rev-vdW-DF2 by 0.30 eV (59%). A second check judged r²SCAN+rVV10's mean errors by pass marks that we fixed beforehand. Its measurements are mostly of small molecules, and its desorptions mostly of weakly bound ones, near 200 K. The 55 free-energy barriers to desorption from metals were 22% off, mostly too high, which passes, but is no better than guessing one value for all (rev-vdW-DF2 was 30% off, mostly too low, and misses). Without Au and Ag r²SCAN+rVV10's error is 32%, which would miss. The 31 on bare oxides and graphite were 18% off, which passes (rev-vdW-DF2 was 29% off, and misses). The 20 prefactors of desorption were 1.5 decades off, mostly too high, which only just passes, but is no better than guessing one value for all. The 16 free-energy barriers to a first reaction on metals were 26% off, mostly too low, which misses (rev-vdW-DF2 was 26% off, mostly too low, and misses). The 14 free-energy barriers to a layer's decomposition on metals were 51% off, mostly too high, which misses, and is no better than guessing one value for all (rev-vdW-DF2 was 50% off, and misses). The worst was four times too high, in a perfect layer that left its fragments no free site, and 3 more layers gave no value. The 10 chances that a precursor reacts at a collision were 4.2 decades off, too high in 8, which misses, and is no better than guessing one value for all (rev-vdW-DF2 was 4.0 decades off, too high in 8, and misses). About half of those references are our estimates from the dose that saturates a face, whereas the calculation is for its best site. The 12 chances that H₂ or CH₄ reacts at a collision with a metal were 1.6 decades off, too high in 12, which passes (rev-vdW-DF2 was 1.0 decades off, too high in 10, and passes). The 43 full layers' densities were 27% off, which misses. On metals the outcome was right for 42 of 43 molecules that react on heating, and 18 of 27 that leave whole, which misses. Another 5 of its slowest cases hadn't ended. No rate was checked for a precursor of Mo, Ru or Hf, on a native oxide, or for any precursor on a layer. The SiO₂ slab isn't in its lowest form. The values here count from the slab as it was prepared, unless they say otherwise.", "definitions": "Energies are electronic ones, in eV, with no zero-point term. A binding energy, a top and a reaction energy count from the surface and the molecule apart, and are negative where they lie lower. A reaction's top is its highest saddle, or what stands in for one, and its products may lie higher still. Its barrier is that top above the whole molecule's bound state, as it's given. No barrier was searched between that state and the gas or a path's start, so the desorption barrier is taken as the binding's size. A reaction's values are those of the site where its path was followed, and its product may lie lower at another. A table of the fastest reaction's rates takes each method's own fastest at each temperature. But on a layer each reaction's way in from the gas was followed too, and gives the top where it's the harder step. A layer's loss counts from the intact layer, with any co-reactant apart. It's that of one of the better-held molecules, so a weaker one may go sooner, and the last ones later. A method that has no value for it is given r²SCAN+rVV10's in the fates. Those and the uptakes are a freshly dosed layer's, before any co-reactant. A star marks what is bound to the surface, and ·H a molecule or ligand that has taken up a hydrogen.", "rates": {"about": "Rates are by transition-state theory, from each named method's energies on r²SCAN+rVV10's structures, with a value for each temperature. The spread is the range of the methods' logarithms. rev-vdW-DF2 and optB88-vdW are close kin, so their agreement shows little. Gases are ideal, with their translation, rigid rotation, symmetry number and spin. Calculated vibrations are r²SCAN+rVV10's harmonic ones, of the whole molecule and of the surface's light atoms that it engages. A small imaginary one counts as real, and any under 50 cm⁻¹ is raised to that. Vibrations from the clean face are r²SCAN+rVV10's harmonic ones for the same sort of state without the inhibitor, so they leave out any entropy that crowding takes. Estimated vibrations come from a rule of ours, which turns a gas's rigid motions into soft vibrations and is fitted to calculated ones, so their prefactors are only typical ones. On 919 calculated states, most of them outside that fit, it misses the free energy's thermal part by 12% on average (about 13-fold in a rate at 280 °C), and by far more with bulky ligands, so it's shifted to match a like calculated state where there is one. Every site is taken to cover 0.2 nm², to match the calculated one, to ignore its neighbours and to trap each molecule that strikes it while it's empty. Desorption follows from that by detailed balance. “At once” marks a constant over kT/h, about 10¹³ s⁻¹, where this theory fails and no spread is given. A reaction's rate is how fast an unreacted site is converted for good, if that were its only reaction. A product can fall back until its by-product leaves, or until a further step uses it up, which is assumed to take a second. Only the time that a site spends unreacted is counted, so a rate can exceed that step's. A reaction with no barrier, whose product lies below the bound molecule, is taken straight from the gas, with no wait as that molecule, so its rate is an upper limit. A layer's group that leaves as a molecule counts as lost only once it's in the gas. An H atom that splits off an arriving molecule on a metal is assumed not to return. The rate includes the wait for a molecule, so it can't exceed the collisions, and methods that all reach that limit may still differ on the barrier. Tunnelling, other conformers and a weakly bound molecule's free gliding are left out, so the spread isn't the whole error. These are single steps on an ideal face, and not rates of growth.", "celsius": [150, 250, 350], "pressures_Pa": {"precursor": 10, "inhibitor": 100, "co-reactant": 100}}, "surfaces": {"Ru(0001)": {"is": "bare Ru(0001)", "work_function_eV": {"r²SCAN+rVV10": 5.15}}, "SiO₂": {"is": "amorphous SiO₂ with 4.1 OH per nm²", "note": "This is one patch of 1.5 nm² of one glass, whose sites differ from each other and from other patches'. It has strained small rings, and hollows about 5 Å deep.", "its_form_here": "These are the values of another form of the surface, 0.02 eV below the prepared one in r²SCAN+rVV10, to which it relaxed once a molecule was taken off.", "slab's_band_edges_from_the_vacuum_eV": {"r²SCAN+rVV10": {"highest_filled": -7.92, "lowest_empty": -1.73}, "HSE06-D3(BJ)": {"highest_filled": -8.86, "lowest_empty": -1.54}}}}, "precursor_on_the_clean_surfaces": {"Ru(0001)": {"cell": "1.01 nm², 64 atoms before the gas, 3×3 k-points and 510 eV", "whole_molecule": {"held_by": "3 bonds between its Al and the face's Ru and 2 bonds between its Cl and the face's Ru", "shortest_distances_Å": {"its Al to the face's Ru": 2.49, "its Cl to the face's Ru": 2.46}, "its_most_stretched_bond": "Al–Cl, by 10%", "bader_charge_of_the_bound_molecule_e": 0.07, "binding_energy_eV": {"r²SCAN+rVV10": -2.65, "rev-vdW-DF2": -2.29, "optB88-vdW": -2.25, "spread": "0.40 eV (15%)"}, "vibrations": "calculated", "desorption": {"log10_prefactor_per_second_at_250_C": 16.5, "log10_rate_constant_per_second": {"r²SCAN+rVV10": [-13.8, -8.0, -4.1], "rev-vdW-DF2": [-9.6, -4.6, -1.2], "optB88-vdW": [-9.2, -4.3, -0.9], "spread": [4.6, 3.7, 3.2]}}}, "fastest_reaction_by_r²SCAN+rVV10_at_250_C": {"equation": "AlCl₃ → AlCl₂* + Cl*", "doubts": ["Some of these results are doubtful; see the notes after them."], "sort": "scission of its Al–Cl bond", "lengths_at_its_top_Å": {"Al–Cl, parting": 2.46}, "reaction_energy_eV": {"r²SCAN+rVV10": -2.92, "rev-vdW-DF2": -2.56, "optB88-vdW": -2.46, "spread": "0.46 eV (16%)"}, "vibrations": "calculated", "log10_prefactor_per_second_at_250_C": 12.5, "notes_on_the_results": {"doubts": ["By r²SCAN+rVV10 at 250 °C its product mostly falls back, so its rate rests on the assumed further step, and would be higher if that is quicker, as when its parts move apart on the metal or one of them desorbs."]}}}, "SiO₂": {"cell": "1.45 nm², 101 atoms before the gas, 1×1 k-points and 540 eV", "whole_molecule": {"held_by": "1 bond between its Al and the face's O and 1 hydrogen bond between its Cl and the face's H", "shortest_distances_Å": {"its Al to the face's O": 1.85, "its Cl to the face's H": 2.28}, "its_most_stretched_bond": "Al–Cl, by 4%", "bader_charge_of_the_bound_molecule_e": 0.02, "binding_energy_eV": {"r²SCAN+rVV10": -1.88, "rev-vdW-DF2": -1.67, "optB88-vdW": -1.81, "HSE06-D3(BJ)": -1.91, "ωB97M-V": -1.79, "spread": "0.24 eV (13%)"}, "vibrations": "calculated", "desorption": {"log10_prefactor_per_second_at_250_C": 17.2, "log10_rate_constant_per_second": {"r²SCAN+rVV10": [-4.3, -0.2, 2.6], "rev-vdW-DF2": [-1.8, 1.8, 4.3], "optB88-vdW": [-3.5, 0.5, 3.1], "HSE06-D3(BJ)": [-4.7, -0.5, 2.3], "ωB97M-V": [-3.3, 0.7, 3.3], "spread": [2.9, 2.3, 2.0]}}}, "fastest_reaction_by_r²SCAN+rVV10_at_250_C": {"equation": "O–H* + AlCl₃ → O–AlCl₂* + HCl", "sort": "exchange of its Cl with the face's O–H", "lengths_at_its_top_Å": {"O–H, parting": 1.37, "H–Cl, forming": 1.43, "Al–O, forming": 1.78}, "reaction_energy_with_the_by_product_in_the_gas_eV": {"r²SCAN+rVV10": -0.86, "rev-vdW-DF2": -0.7, "optB88-vdW": -0.81, "HSE06-D3(BJ)": -0.85, "ωB97M-V": -0.87, "spread": "0.17 eV (20%)"}, "the_same_with_the_product_settled_to_a_lower_form_which_the_rates_do_not_use_eV": {"r²SCAN+rVV10": -1.38, "rev-vdW-DF2": -1.22, "optB88-vdW": -1.32, "HSE06-D3(BJ)": -1.36, "ωB97M-V": -1.35, "spread": "0.16 eV (12%)"}, "desorption_barrier_of_the_by_product_eV": {"r²SCAN+rVV10": 0.35, "rev-vdW-DF2": 0.29, "optB88-vdW": 0.31, "HSE06-D3(BJ)": 0.31, "ωB97M-V": 0.27, "spread": "0.08 eV (23%)"}, "vibrations": "calculated", "log10_prefactor_per_second_at_250_C": 11.8}}}, "inhibitor_on_the_clean_surfaces": {"Ru(0001)": {"cell": "1.01 nm², 64 atoms before the gas, 3×3 k-points and 510 eV", "whole_molecule": {"held_by": "1 bond between its N and the face's Ru", "shortest_distances_Å": {"its N to the face's Ru": 2.35}, "its_most_stretched_bond": "Si–N, by 5%", "bader_charge_of_the_bound_molecule_e": 0.03, "binding_energy_eV": {"r²SCAN+rVV10": -1.45, "rev-vdW-DF2": -1.1, "optB88-vdW": -1.15, "spread": "0.35 eV (24%)"}, "vibrations": "calculated", "desorption": {"log10_prefactor_per_second_at_250_C": 18.7, "log10_rate_constant_per_second": {"r²SCAN+rVV10": [1.7, 5.0, 7.2], "rev-vdW-DF2": [5.9, 8.4, 10.0], "optB88-vdW": [5.3, 7.9, 9.6], "spread": [4.2, 3.4, 2.8]}}}, "fastest_reaction_by_r²SCAN+rVV10_at_250_C": {"equation": "SiMe₃(NMe₂) → C₅H₁₄NSi* + H*, by C–H scission", "doubts": ["Some of these results are doubtful; see the notes after them."], "sort": "scission of one of its C–H bonds", "lengths_at_its_top_Å": {"C–H, parting": 1.45}, "bader_charge_of_the_gas's_atoms_at_its_end_e": -0.6, "reaction_energy_eV": {"r²SCAN+rVV10": -2.25, "rev-vdW-DF2": -1.81, "optB88-vdW": -1.68, "spread": "0.57 eV (25%)"}, "vibrations": "calculated", "log10_prefactor_per_second_at_250_C": 12.0, "notes_on_the_results": {"doubts": ["Its reaction energy is that of a lower form of the product, to which no way was calculated."]}}, "other_reactions": [{"equation": "SiMe₃(NMe₂) → SiMe₃* + NMe₂*", "doubts": ["Some of these results are doubtful; see the notes after them."], "r²SCAN+rVV10": {"reaction_energy_eV": -2.14}, "notes_on_the_results": {"doubts": ["No path was found.", "On its path the molecule comes near its periodic image, so the values include that contact.", "Its reaction energy is that of a lower form of the product, to which no way was calculated."]}}]}, "SiO₂": {"cell": "1.45 nm², 101 atoms before the gas, 1×1 k-points and 540 eV", "whole_molecule": {"held_by": "1 hydrogen bond between its N and the face's H", "shortest_distances_Å": {"its N to the face's H": 1.61}, "its_most_stretched_bond": "Si–N, by 3%", "bader_charge_of_the_bound_molecule_e": 0.12, "binding_energy_eV": {"r²SCAN+rVV10": -1.08, "rev-vdW-DF2": -1.06, "optB88-vdW": -1.3, "HSE06-D3(BJ)": -1.18, "ωB97M-V": -1.06, "spread": "0.24 eV (22%)"}, "vibrations": "calculated", "desorption": {"log10_prefactor_per_second_at_250_C": 18.4, "log10_rate_constant_per_second": {"r²SCAN+rVV10": [6.5, 8.8, 10.3], "rev-vdW-DF2": [6.8, 9.0, 10.5], "optB88-vdW": [4.0, 6.7, 8.6], "HSE06-D3(BJ)": [5.4, 7.9, 9.6], "ωB97M-V": [6.9, 9.1, 10.6], "spread": [2.9, 2.4, 2.0]}}}, "fastest_reaction_by_r²SCAN+rVV10_at_250_C": {"equation": "O–H* + SiMe₃(NMe₂) → O–SiMe₃* + HNMe₂", "doubts": ["Some of these results are doubtful; see the notes after them."], "sort": "exchange of its NMe₂ with the face's O–H", "lengths_at_its_top_Å": {"O–H, parting": 2.16, "H–N, forming": 1.02, "Si–O, forming": 1.93}, "reaction_energy_with_the_by_product_in_the_gas_eV": {"r²SCAN+rVV10": -0.99, "rev-vdW-DF2": -0.92, "optB88-vdW": -1.02, "HSE06-D3(BJ)": -1.01, "ωB97M-V": -1.0, "spread": "0.10 eV (10%)"}, "desorption_barrier_of_the_by_product_eV": {"r²SCAN+rVV10": 0.51, "rev-vdW-DF2": 0.47, "optB88-vdW": 0.66, "HSE06-D3(BJ)": 0.54, "ωB97M-V": 0.54, "spread": "0.19 eV (37%)"}, "vibrations": "calculated", "log10_prefactor_per_second_at_250_C": 12.1, "notes_on_the_results": {"doubts": ["An approximate top stands in for its transition state, so its rate is rough.", "Its top is a saddle that a separate search of ours found, and wasn't converged again here."]}}}}, "inhibitor_layers": {"Ru(0001)": {"form": "a layer of SiC₅H₁₄N from SiMe₃(NMe₂), held by C–Ru and N–Ru bonds (SiMe₃(NMe₂) → SiC₅H₁₄N* + ½ H₂)", "molecules_in_the_cell": 3, "molecules_per_nm2": 1.9, "height_Å": 5.4, "bonds_to_the_face": {"C–Ru": {"for_each_molecule": 3.0, "mean_Å": 2.33}, "N–Ru": {"for_each_molecule": 1.0, "mean_Å": 2.34}}, "share_of_the_face_hidden_from_above": 0.8, "widest_opening_from_above_Å": 1.8, "widest_opening_with_one_missing_Å": 7.6, "energy_of_adding_the_first_eV": {"r²SCAN+rVV10": -1.65, "rev-vdW-DF2": -1.35, "optB88-vdW": -1.29, "spread": "0.36 eV (22%)"}, "loss_by_heat": {"equation": "C₅H₁₄NSi* → CH₂* + C₄H₁₂NSi*", "doubts": ["Only the scission of one of each molecule's Si–C bonds was searched. Its other bonds may part far sooner.", "Some of these results are doubtful; see the notes after them."], "reaction_energy_eV": {"r²SCAN+rVV10": -0.73, "rev-vdW-DF2": -0.68, "optB88-vdW": -0.59, "spread": "0.14 eV (19%)"}, "vibrations": "calculated and estimated", "log10_rate_of_crossing_its_top_per_molecule_per_second": {"r²SCAN+rVV10": [10.1, 10.6, 11.0], "rev-vdW-DF2": [10.3, 10.8, 11.1], "optB88-vdW": [9.4, 10.1, 10.5], "spread": [0.9, 0.7, 0.6]}, "notes_on_the_results": {"doubts": ["By r²SCAN+rVV10 at 250 °C its product mostly falls back, so its rate of crossing is an upper limit on its decomposing by this path.", "Another proposed path, which might be lower, came to nothing in DFT.", "In C₅H₁₄NSi* → CH₂* + C₄H₁₂NSi* nothing was followed to the gas. Its products were reached by no joined path, and may still lie far above their lowest places. So the molecule may decompose nearly as fast as it crosses that top.", "Its reaction energy is that of a lower form of the product, to which no way was calculated."]}}, "loss_by_H₂O": {"equation": "C₅H₁₄NSi* + H₂O → SiMe₃(NMe₂) + OH*", "doubts": ["Some of these results are doubtful; see the notes after them."], "reaction_energy_with_the_by_product_in_the_gas_eV": {"r²SCAN+rVV10": 0.86, "rev-vdW-DF2": 0.68, "optB88-vdW": 0.64, "spread": "0.22 eV (26%)"}, "the_same_with_the_product_settled_to_a_lower_form_which_the_rates_do_not_use_eV": {"r²SCAN+rVV10": 0.73, "rev-vdW-DF2": 0.61, "optB88-vdW": 0.6, "spread": "0.13 eV (18%)"}, "vibrations": "calculated", "log10_rate_per_molecule_per_second": {"r²SCAN+rVV10": [-1.7, -0.8, -0.2], "rev-vdW-DF2": [-3.2, -1.3], "optB88-vdW": [-2.2, -1.3, -0.6]}, "notes_on_the_results": {"doubts": ["The layer is crowded, in that its weakest molecule gains 0.4 eV less than a lone one in r²SCAN+rVV10. Any one molecule's loss can relieve that, so a fast loss may only thin the layer."]}}}, "SiO₂": {"form": "a layer of SiC₃H₉ from SiMe₃(NMe₂), held by Si–O bonds, in place of some of the face's H (SiMe₃(NMe₂) + H* → SiC₃H₉* + C₂H₇N)", "molecules_in_the_cell": 4, "molecules_per_nm2": 2.8, "height_Å": 3.1, "bonds_to_the_face": {"Si–O": {"for_each_molecule": 1.0, "mean_Å": 1.67}}, "share_of_the_face_hidden_from_above": 0.79, "widest_opening_from_above_Å": 3.2, "widest_opening_with_one_missing_Å": 5.1, "face's_protons_left_in_the_cell": {"O–H": 2}, "energy_of_adding_the_first_eV": {"r²SCAN+rVV10": -1.06, "rev-vdW-DF2": -0.97, "optB88-vdW": -1.11, "HSE06-D3(BJ)": -1.12, "ωB97M-V": -1.06, "spread": "0.15 eV (14%)"}, "loss_by_heat": {"equation": "C₃H₉OSi* + H* → C₃H₁₀OSi", "doubts": ["Some of these results are doubtful; see the notes after them."], "reaction_energy_with_the_by_product_in_the_gas_eV": {"r²SCAN+rVV10": 2.16, "rev-vdW-DF2": 1.95, "optB88-vdW": 2.21, "HSE06-D3(BJ)": 2.31, "ωB97M-V": 2.17, "spread": "0.36 eV (17%)"}, "vibrations": "calculated and estimated", "log10_rate_per_molecule_per_second": {"r²SCAN+rVV10": [-5.6, -1.4, 1.1], "rev-vdW-DF2": [-3.7, -0.4, 1.9], "optB88-vdW": [-6.0, -1.5, 1.2], "HSE06-D3(BJ)": [-7.2, -2.5, 0.2], "ωB97M-V": [-1.7, 0.8]}, "notes_on_the_results": {"doubts": ["Its top has no imaginary vibration among the atoms that were moved, so it's very flat, or needs more of the face to move.", "A path with a saddle 0.28 eV lower was passed over, for its poorer product or its other stages.", "The step C₃H₉OSi* + H* → C₃H₁₀OSi uses up a cell's 2 remaining acidic H, so by itself it can take at most 2 of its 4 molecules, and only thins the layer.", "The layer is crowded, in that its weakest molecule gains 0.4 eV less than a lone one in r²SCAN+rVV10. Any one molecule's loss can relieve that, so a fast loss may only thin the layer."]}}, "loss_by_H₂O": {"equation": "C₃H₉Si* + H₂O → C₃H₁₀OSi + H*", "doubts": ["Some of these results are doubtful; see the notes after them."], "reaction_energy_with_the_by_product_in_the_gas_eV": {"rev-vdW-DF2": 0.29, "optB88-vdW": 0.51, "HSE06-D3(BJ)": 0.46, "ωB97M-V": 0.45}, "vibrations": "calculated", "log10_rate_per_molecule_per_second": {"rev-vdW-DF2": [-12.5, -9.8], "HSE06-D3(BJ)": [-14.0, -11.0, -9.0], "ωB97M-V": [-13.4, -10.5, -8.6]}, "notes_on_the_results": {"doubts": ["The layer is crowded, in that its weakest molecule gains 0.4 eV less than a lone one in r²SCAN+rVV10. Any one molecule's loss can relieve that, so a fast loss may only thin the layer."]}}}}, "precursor_on_a_full_layer": {"Ru(0001)": {"note": "These take the layer as given, though r²SCAN+rVV10 doesn't show it to stay at 150 or 250 or 350 °C.", "cell": "1.57 nm², with 163 atoms in the slab and its layer, 2×2 k-points and a cutoff of 510 eV", "doubts": ["Some of these results are doubtful; see the notes after them."], "whole_molecule": {"held_by": "bonding of its Al to an inhibitor's N", "shortest_distances_Å": {"its Al to an inhibitor's N": 1.99}, "height_of_its_Al_above_the_undisturbed_layer's_highest_heavy_atom_Å": 1.3, "bader_charge_of_the_bound_molecule_e": -0.03, "binding_energy_eV": {"r²SCAN+rVV10": -1.46, "rev-vdW-DF2": -1.29, "optB88-vdW": -1.48, "spread": "0.19 eV (13%)"}, "vibrations": "estimated", "desorption": {"log10_prefactor_per_second_at_250_C": 17.1, "log10_rate_constant_per_second": {"r²SCAN+rVV10": [0.4, 3.6], "rev-vdW-DF2": [2.4, 5.2, 7.1], "optB88-vdW": [0.1, 3.4, 5.6]}}}, "other_reactions": [{"doubts": ["Its top is a structure with a sum of its reacting bonds' lengths held where, in DFT's own scan along that, the force on its spring changed sign.", "Some of these results are doubtful; see the notes after them."], "r²SCAN+rVV10": {"reaction_energy_eV": -1.83}, "notes_on_the_results": {"doubts": ["Its top is a constrained structure, and no saddle.", "Other bonds changed too, or an inhibitor was pushed up, and the energies include that."]}}], "notes_on_the_results": {"doubts": ["The search moved inhibitors by up to 2.0 Å across the face, and the energies include that. No barrier to those moves was calculated, so the layer may block more than this shows."]}}, "SiO₂": {"note": "These take the layer as given, though r²SCAN+rVV10 doesn't show it to stay at 350 °C.", "cell": "1.45 nm², with 149 atoms in the slab and its layer, 1×1 k-points and a cutoff of 540 eV", "whole_molecule": {"held_by": "bonding of its Al to an inhibitor's C", "shortest_distances_Å": {"its Al to an inhibitor's C": 2.24}, "height_of_its_Al_above_the_undisturbed_layer's_highest_heavy_atom_Å": 0.0, "bader_charge_of_the_bound_molecule_e": -0.02, "binding_energy_eV": {"r²SCAN+rVV10": -0.84, "rev-vdW-DF2": -0.71, "optB88-vdW": -0.89, "HSE06-D3(BJ)": -0.96, "ωB97M-V": -0.87, "spread": "0.25 eV (30%)"}, "vibrations": "estimated", "desorption": {"log10_prefactor_per_second_at_250_C": 17.5, "log10_rate_constant_per_second": {"r²SCAN+rVV10": [7.8, 9.7, 10.9], "rev-vdW-DF2": [9.4, 11.0, 12.0], "optB88-vdW": [7.3, 9.3, 10.6], "HSE06-D3(BJ)": [6.5, 8.6, 10.0], "ωB97M-V": [7.5, 9.5, 10.7], "spread": [2.9, 2.4, 2.0]}}}, "fastest_reaction_by_r²SCAN+rVV10_at_250_C": {"equation": "O–[C₃H₉Si]* + AlCl₃ → O–AlCl₂* + [C₃H₉Si]Cl, where the inhibitor's group is in square brackets", "sort": "an attack across the Si–O bond that anchors the inhibitor", "lengths_at_its_top_Å": {"Si–O, parting": 2.44, "Si–Cl, forming": 2.7, "Al–O, forming": 1.79}, "reaction_energy_with_the_by_product_in_the_gas_eV": {"r²SCAN+rVV10": -0.12, "rev-vdW-DF2": 0.06, "optB88-vdW": 0.14, "HSE06-D3(BJ)": -0.03, "ωB97M-V": -0.12, "spread": "0.26 eV (217%)"}, "desorption_barrier_of_the_by_product_eV": {"r²SCAN+rVV10": 0.34, "rev-vdW-DF2": 0.31, "optB88-vdW": 0.6, "HSE06-D3(BJ)": 0.45, "ωB97M-V": 0.39, "spread": "0.29 eV (85%)"}, "vibrations": "calculated and estimated", "log10_prefactor_per_second_at_250_C": 12.7}, "other_reactions": [{"equation": "O–H* + AlCl₃ → O–AlCl₂* + HCl", "r²SCAN+rVV10": {"reaction_energy_with_the_by_product_in_the_gas_eV": -0.47}, "notes_on_the_results": {"doubts": ["In DFT its products didn't keep the equation's bonds while they lay together on the surface, so only their energy apart is given."]}}]}}, "precursor_on_a_layer_with_one_molecule_missing": {"Ru(0001)": {"note": "These take the layer as given, though r²SCAN+rVV10 doesn't show it to stay at 150 or 250 or 350 °C.", "cell": "1.57 nm², with 142 atoms in the slab and its layer, 2×2 k-points and a cutoff of 510 eV", "not_searched": ["No further reaction was searched, since in the learned potential the precursor reacts freely with the face itself."], "whole_molecule": {"held_by": "bonding of its Al to the face's Ru and bonding of its Cl to the face's Ru", "shortest_distances_Å": {"its Cl to the face's Ru": 2.5, "its Al to the face's Ru": 2.47}, "height_of_its_Al_above_the_undisturbed_layer's_highest_heavy_atom_Å": -2.4, "bader_charge_of_the_bound_molecule_e": -0.07, "binding_energy_eV": {"r²SCAN+rVV10": -2.95, "rev-vdW-DF2": -2.6, "optB88-vdW": -2.62, "spread": "0.35 eV (12%)"}, "vibrations": "estimated", "desorption": {"log10_prefactor_per_second_at_250_C": 17.1, "log10_rate_constant_per_second": {"r²SCAN+rVV10": [-17.5, -10.9, -6.4], "rev-vdW-DF2": [-13.2, -7.4, -3.5], "optB88-vdW": [-13.5, -7.6, -3.7], "spread": [4.3, 3.5, 2.9]}}}, "fastest_reaction_by_r²SCAN+rVV10_at_250_C": {"equation": "AlCl₃ → its products* (Al–Cl parted)", "doubts": ["Some of these results are doubtful; see the notes after them."], "sort": "the reaction of a pose as DFT relaxed it", "reaction_energy_eV": {"r²SCAN+rVV10": -3.08, "rev-vdW-DF2": -2.72, "optB88-vdW": -2.67, "spread": "0.41 eV (13%)"}, "vibrations": "estimated", "notes_on_the_results": {"doubts": ["No barrier was found on the path to its product, so its rate is an upper limit.", "That nothing hinders its way from the gas is the learned potential's finding alone."]}}, "other_reactions": [{"equation": "AlCl₃ → AlCl₂* + Cl*", "doubts": ["Some of these results are doubtful; see the notes after them."], "r²SCAN+rVV10": {"reaction_energy_eV": -3.2}, "notes_on_the_results": {"doubts": ["At 250 °C its product mostly falls back.", "Its saddle wasn't followed down to the reactants and the products."]}}]}, "SiO₂": {"note": "These take the layer as given, though r²SCAN+rVV10 doesn't show it to stay at 350 °C.", "cell": "1.45 nm², with 137 atoms in the slab and its layer, 1×1 k-points and a cutoff of 540 eV", "whole_molecule": {"held_by": "bonding of its Al to the face's O", "shortest_distances_Å": {"its Al to the face's O": 1.88}, "height_of_its_Al_above_the_undisturbed_layer's_highest_heavy_atom_Å": -0.4, "bader_charge_of_the_bound_molecule_e": 0.0, "binding_energy_eV": {"r²SCAN+rVV10": -1.5, "rev-vdW-DF2": -1.29, "optB88-vdW": -1.48, "HSE06-D3(BJ)": -1.53, "ωB97M-V": -1.5, "spread": "0.24 eV (16%)"}, "vibrations": "estimated", "desorption": {"log10_prefactor_per_second_at_250_C": 18.1, "log10_rate_constant_per_second": {"r²SCAN+rVV10": [0.0, 3.5, 5.8], "rev-vdW-DF2": [2.4, 5.5, 7.5], "optB88-vdW": [0.2, 3.6, 5.9], "HSE06-D3(BJ)": [-0.4, 3.1, 5.5], "ωB97M-V": [0.0, 3.5, 5.8], "spread": [2.8, 2.4, 2.0]}}}, "fastest_reaction_by_r²SCAN+rVV10_at_250_C": {"equation": "O–H* + AlCl₃ → O–AlCl₂* + HCl", "sort": "exchange of its Cl with the face's O–H", "lengths_at_its_top_Å": {"O–H, parting": 1.19, "Al–O, forming": 1.84}, "reaction_energy_with_the_by_product_in_the_gas_eV": {"r²SCAN+rVV10": -0.97, "rev-vdW-DF2": -0.78, "optB88-vdW": -0.95, "HSE06-D3(BJ)": -0.95, "ωB97M-V": -1.02, "spread": "0.24 eV (25%)"}, "desorption_barrier_of_the_by_product_eV": {"r²SCAN+rVV10": 0.38, "rev-vdW-DF2": 0.36, "optB88-vdW": 0.44, "HSE06-D3(BJ)": 0.39, "ωB97M-V": 0.34, "spread": "0.10 eV (26%)"}, "vibrations": "calculated and from the clean face and estimated", "log10_prefactor_per_second_at_250_C": 13.1}, "other_reactions": [{"equation": "O–[C₃H₉Si]* + AlCl₃ → O–AlCl₂* + [C₃H₉Si]Cl, where the inhibitor's group is in square brackets", "r²SCAN+rVV10": {"reaction_energy_with_the_by_product_in_the_gas_eV": -0.64}}]}}, "comparison": {"about": "These are calculated steps on ideal slabs, and no forecast of whether or where a film grows, even where the methods agree. A rule that we built on such steps called 22 of 50 published cases of selective deposition rightly (44%), where always saying “no selectivity” gets 25. What follows comes from the same states as the rates above. The precursor's uptake is how often an empty site gains it for at least a second. Where the bound molecule stays that long, every collision is assumed to count, less any that a calculated saddle before that state turns back. Otherwise it's the collisions times the chance of its likeliest reaction that leaves its central atom there. It has a range where a product can fall back or carry that atom off, or where the whole molecule, if it ignored its neighbours, would fill most sites but leaves within a second, as the further step that uses that state up takes a second or no time. Where r²SCAN+rVV10 has a by-product leave within that second, its calculated exit is the further step, and gives no range. By our own criterion the inhibitor stays where a lone molecule takes the layer's form within 100 s at 100 Pa, and then can't return to the gas within a second. A form that loses an H to a metal, or an acidic one to a bare metallic nitride's N or a metal's adsorbed O (whose hop to the metal is assumed), stays instead unless it's over 0.2 eV uphill in free energy, with that H adsorbed or gone as H₂ at 0.1 Pa, and always where we lack the H's energy. The layer is then taken to be complete, unless heat removes one of its molecules, or takes one over the top of a scission on a metal (other than a β hydrogen's), within a second, which may only thin it, and the precursor then has no rate. Nor has it where a form that wouldn't last crosses such a top, or loses one of two fragments other than H, sooner than it returns to the gas. Otherwise, where no form stays the surface is taken to be clean, though a few molecules may still break there, and where only another form does, whose layer wasn't calculated, the precursor has no rate. A layer is full by our own cut-off on what a further molecule gains, and a missing molecule's site is as it was before the inhibitor came. Further bonds, cross-links and reactions of a molecule's leftover ligands are left out, and only a few sorts of loss were searched. A form that has given off a by-product is assumed not to return, though on a hydroxylated oxide it might, by taking a neighbouring OH's proton.", "the_inhibitor's_fate": {"Ru(0001)": {"note": "These leave out a possible way of decomposing, which wasn't searched.", "r²SCAN+rVV10": ["thins or decomposes", "thins or decomposes", "thins or decomposes"], "rev-vdW-DF2": ["thins or decomposes", "thins or decomposes", "thins or decomposes"], "optB88-vdW": ["thins or decomposes", "thins or decomposes", "thins or decomposes"]}, "SiO₂": {"r²SCAN+rVV10": ["stays", "stays", "is thinned by heat"], "rev-vdW-DF2": ["stays", "stays", "is thinned by heat"], "optB88-vdW": ["stays", "stays", "is thinned by heat"], "HSE06-D3(BJ)": ["stays", "stays", "is thinned by heat"], "ωB97M-V": ["stays", "stays", "is thinned by heat"]}}, "log10_of_the_precursor's_uptake_on_Ru(0001)_over_that_on_SiO₂": {"without the inhibitor": {"r²SCAN+rVV10": [0.0, 0.0, 0.0], "rev-vdW-DF2": [0.0, 0.0, 0.0], "optB88-vdW": [0.0, 0.0, 0.0], "spread": [0.0, 0.0, 0.0]}}, "at_250_C": {"the inhibitor": "By r²SCAN+rVV10, on Ru(0001) the inhibitor thins or decomposes, and on SiO₂ it stays. On Ru(0001) heat breaks up a better-held molecule of the layer in very roughly 10^-11 s (C₅H₁₄NSi* → CH₂* + C₄H₁₂NSi*, -0.7 eV), though its fragments may rejoin. What that leaves can differ from the calculated gap. On Ru(0001) H₂O removes a better-held molecule of the layer in about 10^1 s (C₅H₁₄NSi* + H₂O → SiMe₃(NMe₂) + OH*, +0.9 eV), which may only thin it, as it's crowded. What that leaves can differ from the calculated gap. On SiO₂ the inhibitor's own barrier is rough, as its top is no saddle. On SiO₂ heat removes a better-held molecule of the layer in very roughly 10^1 s (C₃H₉OSi* + H* → C₃H₁₀OSi, +2.2 eV), but that uses up the acidic H, and so only thins it. What that leaves can differ from the calculated gap. On SiO₂ one more molecule would still lower the free energy, by about 0.5 eV. On SiO₂ our full layer is denser than most measured trimethylsilyl layers on silica, so a real one may block far less.", "without the inhibitor": "By r²SCAN+rVV10, on Ru(0001) the precursor binds by 2.6 eV and stays, and is assumed to be taken up at every collision, which is an upper limit, as any barrier on its way in is left out. On SiO₂ the precursor binds by 1.9 eV and stays, and is assumed to be taken up at every collision, which is an upper limit, as any barrier on its way in is left out. Its calculated uptake is within tenfold on the two by all 3 methods. It's over 1 s⁻¹ on both by all 3 methods."}}, "run_times": {"about": "Measured hours of all the calculations that this pair draws on, most of which other records share. A card is a GPU.", "programs": ["dft", "dft", "PET-MAD-S 1.6.0", "simple-dftd3 1.7"], "r²SCAN+rVV10": {"core_hours": 1557.37}, "rev-vdW-DF2": {"core_hours": 159.81}, "optB88-vdW": {"core_hours": 175.9}, "HSE06-D3(BJ)": {"core_hours": 39.8, "card_hours": 0.13}, "ωB97M-V": {"core_hours": 142.84, "card_hours": 0.23}, "searches, and other runs": {"core_hours": 449.54, "card_hours": 0.21}}}